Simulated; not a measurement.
{"formula": "AlBC", "space_group": "P-6m2", "property": "band gap", "method": {"name": "HSE06, without phonons or spin–orbit coupling", "program": "dft", "known_error": "In our tests HSE06 closed several narrow gaps, of up to 0.3 eV, and an optical one of 0.75 eV. A zero can also be false where the real crystal has a lower symmetry."}, "structure": {"cell": {"a": 2.745, "c": 4.406}, "sites": [["Al", "1a", 0, 0, 0], ["B", "1d", "1/3", "2/3", 0.5], ["C", "1b", 0, 0, 0.5]], "relaxed_in": "r²SCAN", "starting_structure": "a calculated one from the Alexandria database"}, "values": {"band_gap_eV": 0.0}, "ground_state": {"method": "r²SCAN", "program": "dft", "energy_above_hull_meV_per_atom": 146, "band_gap_eV": 0.0, "magnetic_order": "none"}, "run_times": {"this_property": ["HSE06 single point with band energies (3 atoms, 600 k-points, bands at 3 k-points): 11 s on 16 vCPUs (AMD EPYC)."]}}